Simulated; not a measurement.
{"formula": "Sc2AuGa", "space_group": "Fm-3m", "property": "relaxed structure and formation energy", "method": {"name": "r²SCAN", "program": "our DFT code", "known_error": "On alloys and other crystals with few anions or none in our tests, it missed measured formation enthalpies by 0.05 eV per atom and volumes by 1.5% on average. Its competing phases and elements may have used any of our builds. Put on one zero, their energies agreed within 0.13 meV per atom in nine of ten, but about one magnetic run in fifty ended in another state."}, "notes": ["A learned potential took the relaxation's first steps, and DFT finished it. No distortion of lower symmetry was looked for, except any that an order of spins or orbitals brings, so the crystal may be unstable against one.", "The values with spin–orbit coupling rest on a further run, with no atom moved. All the others leave it out. In our tests on six compounds, our DFT code and VASP differed by 0.01 eV per atom on average in the coupling's effect on the formation energy.", "The hull is built from a list of measured and predicted phases of these elements, in the same method. Most of those were relaxed by a learned potential and then loosely by DFT, which in a few left the potential's cell as it was.", "In our tests the cohesive energies of 22 transition metals missed by 0.4 eV per atom on average, and a compound carries its elements' errors in proportion.", "The states at the Fermi level are averaged over about 0.1 eV.", "The formation energy is relative to hcp Sc (ferromagnetic in r²SCAN, unlike the real metal; the moments lower that metal by about 40 meV per Sc atom), fcc Au and α-Ga.", "Our list of phases has no other structure of this formula, so none was compared.", "The relaxed crystal is itself among the listed phases, one from the Materials Project."], "structure": {"cell": {"a": 6.752}, "sites": [["Sc", "8c", 0.25, 0.25, 0.25], ["Au", "4a", 0, 0, 0], ["Ga", "4b", 0.5, 0.5, 0.5]], "relaxed_in": "r²SCAN", "before_relaxation": {"source": "a calculated one from the Alexandria database", "space_group": "Fm-3m", "cell": {"a": 6.791}, "sites": [["Sc", "8c", 0.25, 0.25, 0.25], ["Au", "4a", 0, 0, 0], ["Ga", "4b", 0.5, 0.5, 0.5]]}}, "values": {"formation_energy_eV_per_atom": -0.746, "energy_above_hull_meV_per_atom": 26, "cohesive_energy_eV_per_atom": 4.32, "band_gap_eV": 0.0, "states_at_fermi_level_per_eV_per_atom": 0.48, "unenhanced_sommerfeld_coefficient_mJ_per_K2_per_mol_of_atoms": 1.14, "density_g_per_cm3": 7.69, "volume_Å3_per_atom": 19.24, "magnetic_order": "none", "formation_energy_with_spin_orbit_eV_per_atom": -0.761, "band_gap_with_spin_orbit_eV": 0.0, "states_at_fermi_level_with_spin_orbit_per_eV_per_atom": 0.5, "dimensions_of_bonding": 3, "is_polar": false, "nearest_neighbours_Å": {"Sc–Au": 2.92, "Sc–Ga": 2.92}, "neighbours": {"Sc": "4 Au at 2.92 Å, 4 Ga at 2.92 Å and 6 Sc at 3.38 Å", "Au": "8 Sc at 2.92 Å and 6 Ga at 3.38 Å", "Ga": "8 Sc at 2.92 Å and 6 Au at 3.38 Å"}, "lowest_mixture_of_other_formulas": [{"formula": "ScGa", "space_group": "Cmcm", "share_of_atoms": 0.5, "formation_energy_eV_per_atom": -0.683, "structure_is_from": "the Materials Project"}, {"formula": "ScAu", "space_group": "Cmcm", "share_of_atoms": 0.5, "formation_energy_eV_per_atom": -0.86, "structure_is_by_analogy": true}], "energy_above_that_mixture_meV_per_atom": 26}, "notes_on_the_results": {"notes": ["The ScAu in the mixture lies 5 meV per atom below a measured form, which is in space group Pm-3m (COD 1510291).", "No lower state came from starting with parallel or opposed spins."]}, "run_times": {"relaxation_and_ground_state": ["The learned potential PET-MAD, first guess at the structure, which DFT may not use (4 atoms): 9 s on 4 vCPUs (AMD EPYC).", "Our DFT code, r²SCAN single point, 11 runs: from 2 s (4 atoms, 432 k-points, light settings) to 21 s (8 atoms, 256 k-points, spin-polarised, light settings) on 4 vCPUs, summing to 1.9 min.", "Our DFT code, r²SCAN relaxation, 2 runs (4 atoms, 4 steps): 10 s (8×8×8 k-mesh) and 17 s (14×14×14 k-mesh) on 4 vCPUs (Intel Xeon).", "Our DFT code, r²SCAN single point with band energies (4 atoms, 8×8×8 k-mesh, bands at 108 k-points): 13 s on 4 vCPUs (Intel Xeon).", "Our DFT code, r²SCAN single point with density of states (4 atoms, 12×12×12 k-mesh): 11 s on 4 vCPUs (Intel Xeon).", "Our DFT code, r²SCAN+SOC single point with density of states (4 atoms, 12×12×12 k-mesh): 6 s on 16 vCPUs (AMD EPYC).", "Together these used 13 vCPU-minutes."]}}